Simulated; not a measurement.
{"series": "Substitutional Au at the perfect screw dislocation (glide set) in diamond-cubic elements", "what_changes": "the host", "about": "These values are gathered from the members' own records, and the series may have further members that aren't given here. A pair of members is compared in the methods that have both. The methods disagree on it if two put it in opposite orders, each by more than any stated margin, and it's otherwise too close to tell if one is within that margin. Signs are counted likewise. A percentage is null where the mean size is within the margin. Agreement between methods doesn't show that they're right.", "quantities": [{"quantity": "the binding energy at the best place found, with the Fermi level at mid-gap unless a note says otherwise, in eV (positive for attraction)", "methods_and_checks": ["Plane-wave PAW DFT, on periodic arrays of dislocations 1 to 4 nm apart. r²SCAN relaxed the structures, and the other methods are single points. This kind of calculation missed its small check against measurements. In Si, r²SCAN binds neutral O 44% and neutral B 90% more strongly than measured, and neutral Au 53% more weakly, though measurements average over sites. A weaker check of sites, mostly against images of nitride alloys, passed with 9 of 10: in eight cases in GaN, AlN and diamond (four from one experiment) r²SCAN puts the solute on the observed side of the core, as its size alone would, and in GaN it picks the dislocation that gathers more Al, but not the one that gathers more Mg. Binding energies in other hosts, and the charge levels, are unchecked."], "members": [{"member": "Si", "r²SCAN": 1.57, "HSE06": 1.69, "dielectric-dependent r²SCAN hybrid": 1.6}, {"member": "Ge", "note": "Its charge is −1 at the core and −1 in the perfect crystal. Its Fermi level is 48% of the way up the gap. In r²SCAN the clean cell would itself take up charge at that Fermi level, so the neutral line isn't the true reference there. Its record lists other doubts.", "r²SCAN": 1.4, "HSE06": 1.53, "dielectric-dependent r²SCAN hybrid": 1.45}], "agreement": {"margin": 0.03, "all methods": {"on_each_member's_sign": {"agree": 2, "disagree": 0}, "on_each_pair's_order": {"agree": 1, "disagree": 0}}, "HSE06 against r²SCAN": {"on_each_member's_sign": {"agree": 2, "disagree": 0}, "on_each_pair's_order": {"agree": 1, "disagree": 0}, "mean_difference": 0.125, "mean_absolute_difference_as_percent_of_the_mean_size": 8.4, "mean_absolute_difference_in_changes_between_members_as_percent_of_their_mean_size": 5.9}, "dielectric-dependent r²SCAN hybrid against r²SCAN": {"on_each_member's_sign": {"agree": 2, "disagree": 0}, "on_each_pair's_order": {"agree": 1, "disagree": 0}, "mean_difference": 0.04, "mean_absolute_difference_as_percent_of_the_mean_size": 2.7, "mean_absolute_difference_in_changes_between_members_as_percent_of_their_mean_size": 11.8}}}]}